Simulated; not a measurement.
{"formula": "Sc6As2Te3Se", "space_group": "C2/m", "property": "relaxed structure and formation energy", "method": {"name": "r²SCAN", "program": "dft", "known_error": "On compounds other than oxides and halides in our tests, it missed measured formation enthalpies by 0.06 eV per atom and volumes by 1.6% on average. Its competing phases and elements may have used any of our builds. Put on one zero, their energies agreed within 0.13 meV per atom in nine of ten, but about one magnetic run in fifty ended in another state."}, "notes": ["A learned potential took the relaxation's first steps, and DFT finished it. No distortion of lower symmetry was looked for, except any that an order of spins or orbitals brings, so the crystal may be unstable against one.", "The values with spin–orbit coupling rest on a further run, with no atom moved. All the others leave it out.", "The hull is built from a list of measured and predicted phases of these elements, in the same method. Most of those were relaxed by a learned potential and then loosely by DFT, which in a few left the potential's cell as it was.", "In our tests the cohesive energies of 22 transition metals missed by 0.4 eV per atom on average, and a compound carries its elements' errors in proportion.", "The states at the Fermi level are averaged over about 0.1 eV.", "A label such as Sc1 counts that element's sites, in the structure's order.", "Our list of phases has no other structure of this formula, so none was compared."], "structure": {"cell": {"a": 17.61, "b": 3.985, "c": 8.103, "beta": 104.63}, "sites": [["Sc", "4i", 0.1622, 0, 0.6098], ["Sc", "4i", 0.1756, 0, 0.0629], ["Sc", "4i", 0.4893, 0, 0.265], ["As", "4i", 0.3331, 0, 0.1661], ["Te", "2a", 0, 0, 0], ["Te", "4i", 0.3352, 0, 0.6656], ["Se", "2c", 0, 0, 0.5]], "relaxed_in": "r²SCAN", "before_relaxation": {"source": "a calculated one from the Alexandria database", "space_group": "C2/m", "cell": {"a": 17.658, "b": 3.989, "c": 8.114, "beta": 104.73}, "sites": [["Sc", "4i", 0.1618, 0, 0.6082], ["Sc", "4i", 0.1753, 0, 0.063], ["Sc", "4i", 0.4895, 0, 0.2659], ["As", "4i", 0.333, 0, 0.1663], ["Te", "2a", 0, 0, 0], ["Te", "4i", 0.3351, 0, 0.6662], ["Se", "2c", 0, 0, 0.5]]}}, "values": {"formation_energy_eV_per_atom": -1.53, "energy_above_hull_meV_per_atom": 39, "cohesive_energy_eV_per_atom": 4.8, "band_gap_eV": 0.0, "states_at_fermi_level_per_eV_per_atom": 0.48, "unenhanced_sommerfeld_coefficient_mJ_per_K2_per_mol_of_atoms": 1.12, "density_g_per_cm3": 5.32, "volume_Å3_per_atom": 22.93, "magnetic_order": "none", "formation_energy_with_spin_orbit_eV_per_atom": -1.525, "band_gap_with_spin_orbit_eV": 0.0, "states_at_fermi_level_with_spin_orbit_per_eV_per_atom": 0.48, "dimensions_of_bonding": 3, "is_polar": false, "nearest_neighbours_Å": {"Sc–As": 2.66, "Sc–Se": 2.73, "Sc–Te": 2.96}, "neighbours": {"Sc1": "2 As at 2.68 Å, 1 Se at 2.77 Å, 3 Te (1 at 2.96 and 2 at 3.00 Å) and 3 Sc (1 at 3.62 and 2 at 3.67 Å) [ScAs₂SeTe₃ octahedron, angles 83 to 96°]", "Sc2": "3 As (1 at 2.69 and 2 at 2.70 Å), 3 Te (1 at 3.00 and 2 at 3.01 Å) and 3 Sc (1 at 3.62 and 2 at 3.64 Å) [ScAs₃Te₃ octahedron, angles 83 to 95°]", "Sc3": "1 As at 2.66 Å, 2 Se at 2.73 Å, 3 Te (2 at 2.97 and 1 at 3.00 Å) and 3 Sc (2 at 3.67 and 1 at 3.73 Å) [ScAsSe₂Te₃ octahedron, angles 83 to 95°]", "As": "6 Sc at 2.66 to 2.70 Å", "Te1 and Te2": "6 Sc at 2.96 to 3.01 Å", "Se": "6 Sc (4 at 2.73 and 2 at 2.77 Å)"}, "lowest_mixture_of_other_formulas": [{"formula": "Sc2AsTe", "space_group": "P6_3/mmc", "share_of_atoms": 0.667, "formation_energy_eV_per_atom": -1.547, "structure_is_by_analogy": true}, {"formula": "Sc2TeSe", "space_group": "P6_3/mmc", "share_of_atoms": 0.333, "formation_energy_eV_per_atom": -1.611, "structure_is_by_analogy": true}], "energy_above_that_mixture_meV_per_atom": 39}, "notes_on_the_results": {"notes": ["Through its 2 As, 3 Te and 1 Se, Sc1 shares edges with 12 Sc, and corners with 6 Sc (Sc–As/Se/Te–Sc 177 to 180°). Through its 3 As and 3 Te, Sc2 shares edges with 12 Sc, and corners with 6 Sc (Sc–As/Te–Sc 177 to 180°). Through its 1 As, 3 Te and 2 Se, Sc3 shares edges with 12 Sc, and corners with 6 Sc (Sc–As/Se/Te–Sc 178 to 180°).", "The formation energy is relative to hcp Sc (ferromagnetic in r²SCAN, unlike the real metal; the moments lower that metal by about 40 meV per Sc atom), black As (not its usual form), trigonal Te and trigonal Se.", "No lower state came from starting with parallel or opposed spins."]}, "run_times": {"relaxation_and_ground_state": ["The learned potential PET-MAD, first guess at the structure, which DFT may not use (12 atoms): 13 s on 4 vCPUs (AMD EPYC).", "r²SCAN single point, 2 runs (12 atoms): 17 s (135 k-points, light settings) and 23 s (36 k-points, spin-polarised) on 4 vCPUs (AMD EPYC).", "r²SCAN single point, 10 runs (12 atoms): from 11 s to 18 s (both of those: 135 k-points, spin-polarised, light settings) on 16 vCPUs (AMD EPYC), summing to 2.3 min.", "r²SCAN relaxation (12 atoms, 160 k-points, 5 steps): 16 s on 16 vCPUs (AMD EPYC).", "r²SCAN single point with band energies (12 atoms, 160 k-points, bands at 239 k-points): 17 s on 16 vCPUs (AMD EPYC).", "r²SCAN single point with density of states (12 atoms, 80 k-points, 640-point k-mesh for the density of states): 15 s on 16 vCPUs (AMD EPYC).", "r²SCAN+SOC single point with density of states (12 atoms, 80 k-points, 640-point k-mesh for the density of states): 52 s on 16 vCPUs (AMD EPYC).", "Together these used 67 vCPU-minutes."]}}